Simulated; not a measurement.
{"formula": "Tb2HfS5", "space_group": "Pnma", "property": "effective masses", "method": {"name": "r²SCAN without spin–orbit coupling or phonons, as the bare bands' conductivity masses, averaged over each edge's carriers at 300 K", "program": "Our DFT code and BoltzTraP2 26.3.1", "known_error": "We have no test with 4f electrons in the core, and in our tests against HSE06 with spin–orbit coupling, r²SCAN's mean masses were 8% off for the electrons of 12 semiconductors and 13% off for the holes of nine, which were mostly too light."}, "notes": ["A carrier's mass is the harmonic mean over directions.", "The distance to the next band is the least at one k-point, among the states within 0.1 eV of the edge.", "Real 4f levels, which are left out, can lie within the gap, and then take the place of a band edge.", "The remaining notes are on the crystal's structure and ground state.", "Tb is calculated as trivalent, with its 4f electrons held in the core, so their moment and levels are left out. Its PAW file is pslibrary's, regenerated with an added f projector that was set by agreement with VASP.", "The gap in r²SCAN is typically 20 to 30% too narrow, by our tests.", "The ground state's values with spin–orbit coupling are our DFT code's without it, plus the changes that VASP finds in r²SCAN, since our DFT code can't add it with our PAW files that hold 4f electrons in the core."], "values": {"electron_mass_mₑ": 0.69, "electron_masses_by_direction_mₑ": {"along b": 0.48, "along c": 0.81, "along a": 0.99}, "electron_density_of_states_mass_mₑ": 0.69, "effective_density_of_conduction_states_at_300_K_per_cm3": 1.5e+19, "conduction_bottom_at": "Γ", "distance_to_the_next_conduction_band_eV": 0.42, "hole_mass_mₑ": 0.7, "hole_masses_by_direction_mₑ": {"along c": 0.51, "along b": 0.77, "along a": 1.0}, "hole_density_of_states_mass_mₑ": 0.67, "effective_density_of_valence_states_at_300_K_per_cm3": 1.4e+19, "valence_top_at": "Γ", "distance_to_the_next_valence_band_eV": 0.13}, "structure": {"cell": {"a": 11.539, "b": 7.754, "c": 7.263}, "sites": [["Tb", "8d", 0.1783, 0.0024, 0.0235], ["Hf", "4c", 0.4944, 0.25, 0.0748], ["S", "4c", 0.207, 0.25, 0.312], ["S", "4c", 0.3186, 0.25, 0.8339], ["S", "4c", 0.4963, 0.25, 0.4466], ["S", "8d", 0.0925, 0.0357, 0.6609]], "relaxed_in": "r²SCAN", "starting_structure": "a calculated one from the Materials Project"}, "ground_state": {"method": "r²SCAN", "program": "our DFT code", "energy_above_hull_meV_per_atom": 0, "magnetic_order_without_4f_moments": "none"}, "run_times": {"this_property": ["Our DFT code, r²SCAN single point with band energies, 6 runs (32 atoms, 18 k-points): from 21 s (bands at 24 k-points) to 95 s (bands at 320 k-points) on 16 vCPUs (AMD EPYC), summing to 5.8 min.", "BoltzTraP2, band interpolation and Boltzmann transport (32 atoms, 5 bands, 463 irreducible k-points): 8 s on 4 vCPUs (AMD EPYC).", "Together these used 94 vCPU-minutes."]}}